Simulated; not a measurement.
{"formula": "C24H24N4O4Si", "space_group": "P-1", "property": "electric field gradients and quadrupole couplings", "method": {"name": "r²SCAN+rVV10", "program": "dft", "known_error": "In our tests on 74 crystals, 83 quadrupole couplings of various elements lay typically 10% from the measured ones, and within 25% four times in five, though small ones can be far off."}, "notes": ["The gradients are for atoms at rest. Vzz is the tensor's principal value of largest size. A coupling is the size of eQVzz/h, for the isotope's tabulated quadrupole moment Q (Stone, IAEA, INDC(NDS)-0833, 2021). A site's number counts its element's sites in the structure's order.", "Our tests had no ²H, and no ¹⁴N in a molecule. Where water or a CH₃, NH₃ or NH₄ group turns, a measured coupling is an average, and can be far smaller.", "The remaining notes are on the crystal's structure and ground state.", "In a crystal of molecules, the gap in r²SCAN+rVV10 was typically 35 to 45% narrower than by G₀W₀ in our tests."], "caution": "Some of these results are doubtful; see the notes after them.", "values": {"sites": {"N1": {"Vzz_1e21_V_per_m2": 2.73, "asymmetry": 0.03, "Vzz_axis": "at 12° to its shortest bond (to C)", "isotope": "14N", "quadrupole_coupling_size_MHz": 1.35, "highest_NQR_line_MHz": 1.02}, "N2": {"Vzz_1e21_V_per_m2": 4.58, "asymmetry": 0.39, "Vzz_axis": "at 36° to its shortest bond (to C)", "isotope": "14N", "quadrupole_coupling_size_MHz": 2.27, "highest_NQR_line_MHz": 1.92}, "H1": {"Vzz_1e21_V_per_m2": 2.8, "asymmetry": 0.06, "isotope": "2H", "quadrupole_coupling_size_MHz": 0.194, "highest_NQR_line_MHz": 0.148}, "H2": {"Vzz_1e21_V_per_m2": 2.88, "asymmetry": 0.06, "isotope": "2H", "quadrupole_coupling_size_MHz": 0.199, "highest_NQR_line_MHz": 0.153}, "H3": {"Vzz_1e21_V_per_m2": 2.88, "asymmetry": 0.06, "isotope": "2H", "quadrupole_coupling_size_MHz": 0.199, "highest_NQR_line_MHz": 0.152}, "H4": {"Vzz_1e21_V_per_m2": 2.9, "asymmetry": 0.05, "isotope": "2H", "quadrupole_coupling_size_MHz": 0.2, "highest_NQR_line_MHz": 0.153}, "H5": {"Vzz_1e21_V_per_m2": 2.74, "asymmetry": 0.03, "isotope": "2H", "quadrupole_coupling_size_MHz": 0.189, "highest_NQR_line_MHz": 0.144}, "H6": {"Vzz_1e21_V_per_m2": 2.92, "asymmetry": 0.06, "isotope": "2H", "quadrupole_coupling_size_MHz": 0.202, "highest_NQR_line_MHz": 0.155}, "H7": {"Vzz_1e21_V_per_m2": 2.77, "asymmetry": 0.05, "isotope": "2H", "quadrupole_coupling_size_MHz": 0.191, "highest_NQR_line_MHz": 0.146}, "H8": {"Vzz_1e21_V_per_m2": 2.76, "asymmetry": 0.03, "isotope": "2H", "quadrupole_coupling_size_MHz": 0.191, "highest_NQR_line_MHz": 0.145}, "H9": {"Vzz_1e21_V_per_m2": 2.75, "asymmetry": 0.04, "isotope": "2H", "quadrupole_coupling_size_MHz": 0.19, "highest_NQR_line_MHz": 0.145}, "H10": {"Vzz_1e21_V_per_m2": 2.86, "asymmetry": 0.04, "isotope": "2H", "quadrupole_coupling_size_MHz": 0.198, "highest_NQR_line_MHz": 0.15}, "H11": {"Vzz_1e21_V_per_m2": 2.83, "asymmetry": 0.04, "isotope": "2H", "quadrupole_coupling_size_MHz": 0.196, "highest_NQR_line_MHz": 0.149}, "H12": {"Vzz_1e21_V_per_m2": 2.89, "asymmetry": 0.13, "isotope": "2H", "quadrupole_coupling_size_MHz": 0.2, "highest_NQR_line_MHz": 0.157}, "Si": {"Vzz_1e21_V_per_m2": 1.21, "asymmetry": 0.64}, "C1": {"Vzz_1e21_V_per_m2": -3.28, "asymmetry": 0.17}, "C2": {"Vzz_1e21_V_per_m2": 2.98, "asymmetry": 0.08}, "C3": {"Vzz_1e21_V_per_m2": 2.88, "asymmetry": 0.12}, "C4": {"Vzz_1e21_V_per_m2": 2.42, "asymmetry": 0.29}, "C5": {"Vzz_1e21_V_per_m2": 3.03, "asymmetry": 0.12}, "C6": {"Vzz_1e21_V_per_m2": -2.82, "asymmetry": 0.26}, "C7": {"Vzz_1e21_V_per_m2": 2.91, "asymmetry": 0.16}, "C8": {"Vzz_1e21_V_per_m2": -3.94, "asymmetry": 0.81}, "C9": {"Vzz_1e21_V_per_m2": 0.62, "asymmetry": 0.6}, "C10": {"Vzz_1e21_V_per_m2": 4.05, "asymmetry": 0.52}, "C11": {"Vzz_1e21_V_per_m2": -0.56, "asymmetry": 0.46}, "C12": {"Vzz_1e21_V_per_m2": 0.97, "asymmetry": 0.68}, "O1": {"Vzz_1e21_V_per_m2": 8.72, "asymmetry": 0.21, "isotope": "17O", "quadrupole_coupling_size_MHz": 5.4, "highest_NQR_line_MHz": 1.6}, "O2": {"Vzz_1e21_V_per_m2": 13.2, "asymmetry": 0.53, "isotope": "17O", "quadrupole_coupling_size_MHz": 8.15, "highest_NQR_line_MHz": 2.33}}}, "structure": {"cell": {"a": 7.572, "b": 8.728, "c": 8.982, "alpha": 80.79, "beta": 90.78, "gamma": 66.68}, "sites": [["N", "2i", 0.0254, 0.1887, 0.0406], ["N", "2i", 0.2313, 0.9439, 0.8942], ["H", "2i", 0.165, 0.0624, 0.3744], ["H", "2i", 0.1691, 0.3466, 0.3697], ["H", "2i", 0.1906, 0.8766, 0.62], ["H", "2i", 0.2157, 0.4352, 0.6121], ["H", "2i", 0.199, 0.6364, 0.3887], ["H", "2i", 0.2497, 0.2451, 0.8547], ["H", "2i", 0.3216, 0.3534, 0.0946], ["H", "2i", 0.3683, 0.7211, 0.4257], ["H", "2i", 0.3942, 0.1357, 0.1751], ["H", "2i", 0.4482, 0.526, 0.3592], ["H", "2i", 0.4788, 0.2608, 0.2633], ["H", "2i", 0.4589, 0.4154, 0.8908], ["Si", "1a", 0, 0, 0], ["C", "2i", 0.0422, 0.6837, 0.9101], ["C", "2i", 0.1852, 0.1028, 0.4792], ["C", "2i", 0.1896, 0.2614, 0.4766], ["C", "2i", 0.2018, -0.0028, 0.6166], ["C", "2i", 0.2148, 0.3114, 0.6118], ["C", "2i", 0.2259, 0.0484, 0.752], ["C", "2i", 0.2342, 0.2049, 0.7496], ["C", "2i", 0.289, 0.7474, 0.1935], ["C", "2i", 0.3295, 0.6498, 0.3508], ["C", "2i", 0.3895, 0.8056, 0.9406], ["C", "2i", 0.4101, 0.6985, 0.0819], ["C", "2i", 0.4411, 0.24, 0.1529], ["O", "2i", 0.102, 0.5563, 0.8601], ["O", "2i", 0.1343, 0.8876, 0.1727]], "relaxed_in": "r²SCAN+rVV10", "starting_structure": "a measured one from the Crystallography Open Database"}, "ground_state": {"method": "r²SCAN+rVV10", "program": "dft", "energy_above_hull_meV_per_atom": 201, "magnetic_order": "none"}, "notes_on_the_results": {"notes": ["By Löwdin's projections, N1's p orbital along the axis of Vzz holds 1.33 electrons, and the two across it 1.42 each on average; N2's p orbital along the axis of Vzz holds 1.16 electrons, and the two across it 1.42 each on average. These counts move charge from anions to cations, so they compare only between sites with like neighbours, and to about 0.03 electron. In our tests such counts followed large changes of a gradient, but not always those of about 10%.", "Where the asymmetry is near 1, Vzz's sign and axis say little.", "The remaining notes are on the crystal's structure and ground state.", "Its volume ends 5% smaller than in the measured structure from which it began. The calculation leaves out thermal and zero-point expansion."]}, "run_times": {"this_property": ["r²SCAN+rVV10 single point with electric field gradients (57 atoms, 80 k-points): 17 s on 16 vCPUs (AMD EPYC).", "r²SCAN+rVV10 single point (57 atoms, 80 k-points): 80 s on 16 vCPUs (Intel Xeon).", "Together these used 26 vCPU-minutes."]}}